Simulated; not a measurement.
{"formula": "LaPuBr5", "space_group": "P2_1/m", "property": "Bader charges", "method": {"name": "r²SCAN+rVV10, with Bader's analysis of the density", "program": "our DFT code", "known_error": "In our tests on over 100 crystals, our DFT code's and VASP's mean charges of an element differed by 0.01 e in the median, and by about 0.3 e at most, in perchlorates, where our DFT code's match a calculation with all the electrons."}, "notes": ["A Bader charge is not an oxidation state: in a salt it's usually smaller, and in an alloy it also counts how the atoms share the space.", "Our own script averages the atoms' charges, and gives any maximum of the density on a bond between two like atoms of a non-metal or metalloid to those atoms.", "The values leave out spin–orbit coupling.", "The remaining notes are on the crystal's structure and ground state.", "A partly filled 5f shell has several states in r²SCAN, and a calculation can end in one that is up to 0.1 eV per atom above the lowest, with another gap and another ranking of the magnetic orders.", "r²SCAN puts the filled 5f levels of plutonium too high and the empty ones too low, so the real gap may be much wider than r²SCAN's, as it was by 1.5 to 2 eV in our tests of three dioxides.", "The ground state's two gaps alone don't show whether spin–orbit coupling has inverted the bands.", "r²SCAN+rVV10 can choose the wrong magnetic order, or give one to a crystal that really has none."], "caution": "The crystal's structure or ground state is in some doubt; see the notes after the results.", "structure": {"cell": {"a": 7.845, "b": 4.207, "c": 13.465, "beta": 88.52}, "sites": [["La", "2e", 0.0748, 0.25, 0.1596], ["Pu", "2e", 0.5677, 0.25, 0.6548], ["Br", "2e", 0.1715, 0.25, 0.7738], ["Br", "2e", 0.1494, 0.25, 0.377], ["Br", "2e", 0.4528, 0.25, 0.1799], ["Br", "2e", 0.6586, 0.25, 0.4314], ["Br", "2e", 0.8053, 0.25, 0.9891]], "relaxed_in": "r²SCAN+rVV10", "starting_structure": "a calculated one from the Alexandria database"}, "values": {"mean_charges_e": {"La": 1.85, "Pu": 1.63, "Br": -0.69}, "mean_basin_volumes_Å3": {"La": 22.3, "Pu": 23.3, "Br": 34.7}}, "ground_state": {"method": "r²SCAN+rVV10", "program": "our DFT code", "energy_above_hull_meV_per_atom": 21, "magnetic_order": "ferromagnetic", "kind_of_order_is_decided_in_this_method": false}, "notes_on_the_results": {"notes": ["The remaining notes are on the crystal's structure and ground state.", "The crystal's strongest bonds, judged by their lengths, formed layers before its relaxation, and now form a three-dimensional network.", "The ground state's moments on plutonium are the spins alone, without the orbital moments that spin–orbit coupling brings. The real moments on plutonium, and their order, may be quite different, or they may vanish.", "The magnetic order is undecided, since the lowest states are too close to rank with confidence."]}, "run_times": {"this_property": ["Our DFT code, r²SCAN+rVV10 single point with Bader charges (14 atoms, 100 k-points, spin-polarised): 35 s on 16 vCPUs (AMD EPYC)."]}}